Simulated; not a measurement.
{"formula": "La2Mg16Ag", "space_group": "R3m", "property": "pair of antisites", "of": {"defect": "Ag and Mg on each other's sites", "charge": 0}, "method": {"name": "r²SCAN supercell, relaxed in a fixed cell", "program": "dft", "known_error": "It wasn't checked against measurement; in our tests larger cells changed it by up to 0.52 eV, and may change it by more where the two atoms aren't neighbours or leave their sites."}, "notes": ["Two nearby atoms of unlike elements, from among Ag, La and Mg, were exchanged in a supercell of 57 atoms that repeats every 10.3 Å, and all atoms were relaxed in the fixed cell.", "An element's sites are numbered in the order in which the structure lists them."], "structure": {"cell": {"a": 10.265, "c": 15.14}, "sites": [["La", "3a", 0, 0, 0], ["La", "3a", 0, 0, 0.3358], ["Mg", "3a", 0, 0, 0.5799], ["Mg", "9b", 0.1652, 0.8348, 0.1544], ["Mg", "9b", 0.1686, 0.8314, 0.848], ["Mg", "9b", 0.1715, 0.8285, 0.5013], ["Mg", "18c", 0.0004, 0.2978, 0.6684], ["Ag", "3a", 0, 0, 0.7714]], "relaxed_in": "r²SCAN", "starting_structure": "a calculated one from the Alexandria database"}, "values": {"energy_to_exchange_two_nearby_atoms_eV": -0.55}, "ground_state": {"method": "r²SCAN", "program": "dft", "energy_above_hull_meV_per_atom": 22, "magnetic_order": "none"}, "notes_on_the_results": {"notes": ["The cheapest pair that stays exchanged is Ag–Mg4 (3.03 Å), whose exchange takes −0.55 eV. Since that is below zero, the crystal is lower with some atoms exchanged than in this order.", "The mean distance to the atoms that were nearest to each site goes from 3.09 to 3.16 Å with Mg on Ag's site (6 Mg and 1 Ag, which end at 3.03 to 3.36 Å) and from 3.01 to 2.95 Å with Ag on Mg4's site (10 Mg, which end at 2.90 to 3.13 Å).", "A learned potential (PET-OMat) gave DFT its first guesses, and found no other low minimum by pushing the atoms around this pair, leaving aside any in which it goes back. Also relaxed: Ag–Mg3 (3.21 Å), 0.16 eV higher; Ag–Mg2 (5.19 Å), 0.17 eV higher; Ag–Mg2 (5.23 Å), 0.18 eV higher; Ag–Mg5 (3.43 Å), 0.30 eV higher; Ag–Mg1 (2.90 Å), 0.55 eV higher; Ag–La1 (6.14 Å), 3.27 eV higher. Part of that comparison is only on the relaxation's coarser k-points. Ag–La1 (3.46 Å) doesn't count, since on relaxing one of the two atoms goes back to its own site. Ag–La1 (6.14 Å), which is much dearer, fails a check, so its own energy is unsure. Of the 31 atoms over 5.0 Å away, it moves 1 by more than the 0.5 Å that is allowed. The largest such move is La's 0.55 Å, so the supercell may be too small for it, or the crystal unstable. Further pairs were relaxed only with that potential, which puts La1–Mg3 (3.78 Å), La1–Mg4 (3.81 Å), La2–Mg2 (3.77 Å) and 13 more higher, though it can misrank them."]}, "run_times": {"this_property": ["The learned potential PET-OMat, relaxations of a supercell with an antisite pair, 2 runs (57 atoms): 45 s (1 defect position) and 50 s (23 defect positions) on 16 vCPUs.", "r²SCAN relaxation in a fixed cell, 10 runs (57 atoms, 18 k-points): from 29 s (3 steps) to 1.7 min (4 steps) on 16 vCPUs, summing to 8.6 min.", "r²SCAN single point, 19 runs: from 21 s (19 atoms, 432 k-points) to 3.9 min (57 atoms, 18 k-points, spin-polarised) on 16 vCPUs, summing to 31 min.", "r²SCAN single point (19 atoms, 54 k-points): 48 s on 4 vCPUs (Intel Xeon).", "Together these used 11 vCPU-hours.", "Its runs, timed or not, include those on the perfect crystal."]}}